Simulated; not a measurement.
{"formula": "CaCo4As12", "space_group": "Im-3", "property": "magnetic ground state among collinear orders", "method": {"name": "r²SCAN", "program": "dft", "known_error": "On metals of V to Ni other than oxides and halides in our tests, it told rightly whether a magnet has a net moment or is an antiferromagnet in 82 of 96, made strong magnets' net moments 14% too large on average, and gave moments to 13 of 22 that have no magnetic order. Its competing phases and elements may have used any of our builds. Put on one zero, their energies agreed within 0.13 meV per atom in nine of ten, but about one magnetic run in fifty ended in another state."}, "notes": ["The moments are spins alone, and a site's is that within a sphere whose radius is about 0.4 of its atom's shortest bond.", "The polarisation is averaged over about 0.1 eV.", "Moments that are too large can reverse the polarisation's sign, as they do in iron.", "r²SCAN puts the magnetic metals Cr, Fe and Co too low in energy beside many of their compounds, so one that has been made can seem unstable, most of all where that element is among its competing phases.", "In our tests r²SCAN made most magnetic metals' net moments too large, a few by over half. A weak moment can be several times too large, and even a large one may not be real."], "caution": "Some of these results are doubtful; see the notes after them.", "structure": {"cell": {"a": 8.306}, "sites": [["Ca", "2a", 0, 0, 0], ["Co", "8c", 0.25, 0.25, 0.25], ["As", "24g", 0, 0.1527, 0.344]], "relaxed_in": "r²SCAN", "starting_structure": "a guess, made by putting other elements into a known structure and scaling its cell"}, "values": {"magnetic_order": "ferromagnetic", "kind_of_order_is_decided_in_this_method": true, "net_moment_μB_per_formula_unit": 1.92, "magnetisation_T": 0.078, "site_moments_μB": {"Ca": 0.04, "Co": 0.48}, "spin_polarisation_at_fermi_level_percent": 67, "list_of_orders": [{"order": "parallel spins", "energy_meV_per_magnetic_atom": 0}, {"order": "no moments", "energy_meV_per_magnetic_atom": 14.6}]}, "ground_state": {"method": "r²SCAN", "program": "dft", "energy_above_hull_meV_per_atom": 60}, "notes_on_the_results": {"notes": ["By their coarse meshes of k-points, the list's energies can be several meV off.", "DFT often gives a metal weak moments that the real one lacks, so this one's may not be real.", "This is the lowest state found from six collinear starts. The list's distances and energies, per Co, are from rougher runs with fewer k-points, on the structure relaxed from parallel spins. With the two compared states relaxed and with the full k-points, the best other state lies 17.0 meV per Co higher.", "The minority spin has a gap of 0.50 eV, with the Fermi level within 0.05 eV of its upper edge."]}}